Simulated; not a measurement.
{"formula": "Y3ScO6", "space_group": "Ia-3", "property": "elastic stiffness", "method": {"name": "r²SCAN, from the stresses under strains of about 1% with the atoms relaxed, at 0 K", "program": "dft", "known_error": "In our tests of r²SCAN on semiconductors and insulators without moments, the bulk modulus was typically 6% from the measured one (167 crystals), and the shear modulus 4%, mostly too high (57)."}, "notes": ["The constants are the independent ones, in Voigt's notation.", "The first three moduli are a polycrystal's, as Hill's means of Reuss's and Voigt's bounds, and they give the sound speeds and the Debye temperature. The hydrostatic bulk modulus is a single crystal's, in the limit of zero pressure. The minimum conductivity is Cahill's estimate of what vibrations alone would carry in the same solid fully disordered, at high temperature, and isn't the crystal's.", "An elastically stable crystal can still have unstable vibrations.", "The remaining notes are on the crystal's structure and ground state.", "The gap in r²SCAN is typically 20 to 30% too narrow, by our tests."], "caution": "The crystal's structure or ground state is in some doubt; see the notes after the results.", "values": {"bulk_modulus_GPa": 153, "shear_modulus_GPa": 69.3, "young_modulus_GPa": 181, "poisson_ratio": 0.3, "elastically_stable": true, "elastic_constants_GPa": {"C11": 233, "C12": 113, "C44": 76.3}, "density_g_per_cm3": 4.79, "hydrostatic_bulk_modulus_GPa": 153, "bulk_modulus_bounds_GPa": [153, 153], "shear_modulus_bounds_GPa": [68.8, 69.8], "universal_anisotropy_index": 0.07, "bulk_over_shear_modulus": 2.21, "young_moduli_along_x_y_z_GPa": [159, 159, 159], "linear_compressibilities_along_x_y_z_per_TPa": [2.17, 2.17, 2.17], "longitudinal_sound_speed_km_per_s": 7.17, "transverse_sound_speed_km_per_s": 3.81, "mean_sound_speed_km_per_s": 4.25, "debye_temperature_K": 523, "minimum_lattice_thermal_conductivity_W_per_m_K": 1.4}, "structure": {"cell": {"a": 10.421}, "sites": [["Y", "24d", 0.2856, 0, 0.25], ["Sc", "8a", 0, 0, 0], ["O", "48e", 0.0921, 0.1357, 0.6277]], "relaxed_in": "r²SCAN", "starting_structure": "an ordered model of a disordered alloy, made by putting other elements into a structure from the Materials Project or the Crystallography Open Database and relaxing it with the learned potential PET-OMat"}, "ground_state": {"method": "r²SCAN", "program": "dft", "energy_above_hull_meV_per_atom": 29, "magnetic_order": "none"}, "notes_on_the_results": {"notes": ["The remaining notes are on the crystal's structure and ground state.", "The crystal lies 29 meV per atom above another structure of this formula, one built by analogy with a form of Ho₃ScO₆, in space group R-3."]}, "run_times": {"this_property": ["r²SCAN relaxation in a fixed cell for the elastic constants, 3 runs (40 atoms, 32 k-points): from 8 s (1 step) to 31 s (5 steps) on 16 vCPUs (AMD EPYC), summing to 70 s."]}}